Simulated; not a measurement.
{"series": "A free film of polar orthorhombic (Pca2₁) ZrO2 with (010) faces, 4 layers of cations thick, bare", "what_changes": "the strain", "about": "These values are gathered from the members' own records, and the series may have further members that aren't given here. A pair of members is compared in the methods that have both. The methods disagree on it if two put it in opposite orders, each by more than any stated margin, and it's otherwise too close to tell if one is within that margin. Signs are counted likewise. A percentage is null where the mean size is within the margin. Agreement between methods doesn't show that they're right.", "quantities": [{"quantity": "the mean surface energy of its two faces, in J/m²", "methods_and_checks": ["Single points, in VASP unless another code is named, on r²SCAN+rVV10 structures that the learned potential PET-MAD searched, at 0 K with static nuclei. One-shot HSE06 is HSE06's energy and levels on r²SCAN+rVV10's orbitals, without self-consistency. r²SCAN+rVV10's bare surface energies, as means over Wulff shapes, against 17 measured on oxides, nearly all by calorimetry on powders: 28% off on average (our mark is 25%), and 7 are too large in size; the changes between them are 79% off (mark 50%), and 37 of 49 go the right way. This missed our marks. The measurements disagree too: monoclinic ZrO2 has 3.45 J/m² by its heat of solution (Radha et al., 2009), and 1.93 by that of adsorbing water (Drazin and Castro, 2015). r²SCAN+rVV10's shifts of the outer atoms, against 18 from diffraction on TiO2, Al2O3, MgO and ZnO: 64% off on average (our mark is 40%), and 12 are too large in size; 16 of 18 have the right sign. This missed our marks. A search with twice the effort, from another seed, found a lower form, by over 0.02 J/m², in 0 of 40 bare films that keep their phase. The largest gain was 0.00 J/m², or 0% of their mean surface energy. The records give the forms so found, but a film with no such start may have missed as much."], "members": [{"member": "at its crystal's own lattice", "note": "A film that we count as having left this phase is 0.32 J/m² lower in r²SCAN+rVV10. Any faces with which it leaves its phase are passed over, so its faces needn't be those that it has at other thicknesses.", "r²SCAN+rVV10": 2.073, "r²SCAN": 1.845, "PBEsol": 1.691, "LDA": 1.91, "one-shot HSE06": 1.728, "HSE06": 1.725}, {"member": "with its lattice free", "note": "It isn't the lowest form, as even at the crystal's own lattice a film that we count as having left this phase lies 0.29 J/m² lower in r²SCAN+rVV10.", "r²SCAN+rVV10": 2.045, "r²SCAN": 1.809, "PBEsol": 1.665, "LDA": 1.899, "one-shot HSE06": 1.694, "HSE06": 1.69}], "agreement": {"margin": 0.02, "all methods": {"on_each_member's_sign": {"agree": 2, "disagree": 0}, "on_each_pair's_order": {"agree": 0, "disagree": 0, "too_close_to_tell": 1}}, "r²SCAN against r²SCAN+rVV10": {"on_each_member's_sign": {"agree": 2, "disagree": 0}, "on_each_pair's_order": {"agree": 1, "disagree": 0}, "mean_difference": -0.232, "mean_absolute_difference_as_percent_of_the_mean_size": 11.3, "mean_absolute_difference_in_changes_between_members_as_percent_of_their_mean_size": 28.6}, "PBEsol against r²SCAN+rVV10": {"on_each_member's_sign": {"agree": 2, "disagree": 0}, "on_each_pair's_order": {"agree": 1, "disagree": 0}, "mean_difference": -0.381, "mean_absolute_difference_as_percent_of_the_mean_size": 18.5, "mean_absolute_difference_in_changes_between_members_as_percent_of_their_mean_size": 7.1}, "LDA against r²SCAN+rVV10": {"on_each_member's_sign": {"agree": 2, "disagree": 0}, "on_each_pair's_order": {"agree": 0, "disagree": 0, "too_close_to_tell": 1}, "mean_difference": -0.154, "mean_absolute_difference_as_percent_of_the_mean_size": 7.5, "mean_absolute_difference_in_changes_between_members_as_percent_of_their_mean_size": 60.7}, "one-shot HSE06 against r²SCAN+rVV10": {"on_each_member's_sign": {"agree": 2, "disagree": 0}, "on_each_pair's_order": {"agree": 1, "disagree": 0}, "mean_difference": -0.348, "mean_absolute_difference_as_percent_of_the_mean_size": 16.9, "mean_absolute_difference_in_changes_between_members_as_percent_of_their_mean_size": 21.4}, "HSE06 against r²SCAN+rVV10": {"on_each_member's_sign": {"agree": 2, "disagree": 0}, "on_each_pair's_order": {"agree": 1, "disagree": 0}, "mean_difference": -0.351, "mean_absolute_difference_as_percent_of_the_mean_size": 17.1, "mean_absolute_difference_in_changes_between_members_as_percent_of_their_mean_size": 25.0}}}, {"quantity": "the film's energy over the compound's usual crystal, in meV per cation", "methods_and_checks": ["Single points, in VASP unless another code is named, on r²SCAN+rVV10 structures that the learned potential PET-MAD searched, at 0 K with static nuclei. One-shot HSE06 is HSE06's energy and levels on r²SCAN+rVV10's orbitals, without self-consistency. r²SCAN+rVV10's bare surface energies, as means over Wulff shapes, against 17 measured on oxides, nearly all by calorimetry on powders: 28% off on average (our mark is 25%), and 7 are too large in size; the changes between them are 79% off (mark 50%), and 37 of 49 go the right way. This missed our marks. The measurements disagree too: monoclinic ZrO2 has 3.45 J/m² by its heat of solution (Radha et al., 2009), and 1.93 by that of adsorbing water (Drazin and Castro, 2015). r²SCAN+rVV10's shifts of the outer atoms, against 18 from diffraction on TiO2, Al2O3, MgO and ZnO: 64% off on average (our mark is 40%), and 12 are too large in size; 16 of 18 have the right sign. This missed our marks. A search with twice the effort, from another seed, found a lower form, by over 0.02 J/m², in 0 of 40 bare films that keep their phase. The largest gain was 0.00 J/m², or 0% of their mean surface energy. The records give the forms so found, but a film with no such start may have missed as much."], "members": [{"member": "at its crystal's own lattice", "note": "A film that we count as having left this phase is 0.32 J/m² lower in r²SCAN+rVV10. Any faces with which it leaves its phase are passed over, so its faces needn't be those that it has at other thicknesses.", "r²SCAN+rVV10": 902.2, "r²SCAN": 821.7, "PBEsol": 759.7, "LDA": 839.2, "one-shot HSE06": 785.4, "HSE06": 784.4}, {"member": "with its lattice free", "note": "It isn't the lowest form, as even at the crystal's own lattice a film that we count as having left this phase lies 0.29 J/m² lower in r²SCAN+rVV10.", "r²SCAN+rVV10": 890.2, "r²SCAN": 806.8, "PBEsol": 748.8, "LDA": 834.4, "one-shot HSE06": 770.9, "HSE06": 769.9}], "agreement": {"margin": 4.0, "all methods": {"on_each_member's_sign": {"agree": 2, "disagree": 0}, "on_each_pair's_order": {"agree": 1, "disagree": 0}}, "r²SCAN against r²SCAN+rVV10": {"on_each_member's_sign": {"agree": 2, "disagree": 0}, "on_each_pair's_order": {"agree": 1, "disagree": 0}, "mean_difference": -82.0, "mean_absolute_difference_as_percent_of_the_mean_size": 9.1, "mean_absolute_difference_in_changes_between_members_as_percent_of_their_mean_size": 24.2}, "PBEsol against r²SCAN+rVV10": {"on_each_member's_sign": {"agree": 2, "disagree": 0}, "on_each_pair's_order": {"agree": 1, "disagree": 0}, "mean_difference": -142.0, "mean_absolute_difference_as_percent_of_the_mean_size": 15.8, "mean_absolute_difference_in_changes_between_members_as_percent_of_their_mean_size": 9.2}, "LDA against r²SCAN+rVV10": {"on_each_member's_sign": {"agree": 2, "disagree": 0}, "on_each_pair's_order": {"agree": 1, "disagree": 0}, "mean_difference": -59.4, "mean_absolute_difference_as_percent_of_the_mean_size": 6.6, "mean_absolute_difference_in_changes_between_members_as_percent_of_their_mean_size": 60.0}, "one-shot HSE06 against r²SCAN+rVV10": {"on_each_member's_sign": {"agree": 2, "disagree": 0}, "on_each_pair's_order": {"agree": 1, "disagree": 0}, "mean_difference": -118.0, "mean_absolute_difference_as_percent_of_the_mean_size": 13.2, "mean_absolute_difference_in_changes_between_members_as_percent_of_their_mean_size": 20.8}, "HSE06 against r²SCAN+rVV10": {"on_each_member's_sign": {"agree": 2, "disagree": 0}, "on_each_pair's_order": {"agree": 1, "disagree": 0}, "mean_difference": -119.0, "mean_absolute_difference_as_percent_of_the_mean_size": 13.3, "mean_absolute_difference_in_changes_between_members_as_percent_of_their_mean_size": 20.8}}}, {"quantity": "the film's gap, in eV", "methods_and_checks": ["Single points, in VASP unless another code is named, on r²SCAN+rVV10 structures that the learned potential PET-MAD searched, at 0 K with static nuclei. One-shot HSE06 is HSE06's energy and levels on r²SCAN+rVV10's orbitals, without self-consistency. The crystals' ionisation energies in HSE06, one-shot or self-consistent, against 9 from photoemission on oxides and GaN: 7% off on average (our mark is 10%), and 3 are too large in size; the changes between them are 71% off (mark 50%), and 24 of 27 go the right way. This missed our marks. A search with twice the effort, from another seed, found a lower form, by over 0.02 J/m², in 0 of 40 bare films that keep their phase. The largest gain was 0.00 J/m², or 0% of their mean surface energy. The records give the forms so found, but a film with no such start may have missed as much. One-shot gaps are wider than self-consistent ones by 10% in TiO2, 32% in CeO2, and within 5% of them in our other compounds that had both."], "members": [{"member": "at its crystal's own lattice", "note": "A film that we count as having left this phase is 0.32 J/m² lower in r²SCAN+rVV10. Any faces with which it leaves its phase are passed over, so its faces needn't be those that it has at other thicknesses.", "r²SCAN+rVV10": 4.11, "one-shot HSE06": 5.26, "HSE06": 5.16}, {"member": "with its lattice free", "note": "It isn't the lowest form, as even at the crystal's own lattice a film that we count as having left this phase lies 0.29 J/m² lower in r²SCAN+rVV10.", "r²SCAN+rVV10": 4.05, "one-shot HSE06": 5.2, "HSE06": 5.1}], "agreement": {"margin": 0.05, "all methods": {"on_each_member's_sign": {"agree": 2, "disagree": 0}, "on_each_pair's_order": {"agree": 1, "disagree": 0}}, "one-shot HSE06 against r²SCAN+rVV10": {"on_each_member's_sign": {"agree": 2, "disagree": 0}, "on_each_pair's_order": {"agree": 1, "disagree": 0}, "mean_difference": 1.15, "mean_absolute_difference_as_percent_of_the_mean_size": 28.2, "mean_absolute_difference_in_changes_between_members_as_percent_of_their_mean_size": 0.0}, "HSE06 against r²SCAN+rVV10": {"on_each_member's_sign": {"agree": 2, "disagree": 0}, "on_each_pair's_order": {"agree": 1, "disagree": 0}, "mean_difference": 1.05, "mean_absolute_difference_as_percent_of_the_mean_size": 25.7, "mean_absolute_difference_in_changes_between_members_as_percent_of_their_mean_size": 0.0}}}, {"quantity": "the crystal's ionisation energy through the film's faces, as their mean, in eV", "methods_and_checks": ["Single points, in VASP unless another code is named, on r²SCAN+rVV10 structures that the learned potential PET-MAD searched, at 0 K with static nuclei. One-shot HSE06 is HSE06's energy and levels on r²SCAN+rVV10's orbitals, without self-consistency. The crystals' ionisation energies in HSE06, one-shot or self-consistent, against 9 from photoemission on oxides and GaN: 7% off on average (our mark is 10%), and 3 are too large in size; the changes between them are 71% off (mark 50%), and 24 of 27 go the right way. This missed our marks. A search with twice the effort, from another seed, found a lower form, by over 0.02 J/m², in 0 of 40 bare films that keep their phase. The largest gain was 0.00 J/m², or 0% of their mean surface energy. The records give the forms so found, but a film with no such start may have missed as much. One-shot gaps are wider than self-consistent ones by 10% in TiO2, 32% in CeO2, and within 5% of them in our other compounds that had both."], "members": [{"member": "at its crystal's own lattice", "note": "A film that we count as having left this phase is 0.32 J/m² lower in r²SCAN+rVV10. Any faces with which it leaves its phase are passed over, so its faces needn't be those that it has at other thicknesses.", "r²SCAN+rVV10": 7.63, "one-shot HSE06": 8.38, "HSE06": 8.4}, {"member": "with its lattice free", "note": "It isn't the lowest form, as even at the crystal's own lattice a film that we count as having left this phase lies 0.29 J/m² lower in r²SCAN+rVV10.", "r²SCAN+rVV10": 7.8, "one-shot HSE06": 8.55, "HSE06": 8.57}], "agreement": {"margin": 0.05, "all methods": {"on_each_member's_sign": {"agree": 2, "disagree": 0}, "on_each_pair's_order": {"agree": 1, "disagree": 0}}, "one-shot HSE06 against r²SCAN+rVV10": {"on_each_member's_sign": {"agree": 2, "disagree": 0}, "on_each_pair's_order": {"agree": 1, "disagree": 0}, "mean_difference": 0.75, "mean_absolute_difference_as_percent_of_the_mean_size": 9.7, "mean_absolute_difference_in_changes_between_members_as_percent_of_their_mean_size": 0.0}, "HSE06 against r²SCAN+rVV10": {"on_each_member's_sign": {"agree": 2, "disagree": 0}, "on_each_pair's_order": {"agree": 1, "disagree": 0}, "mean_difference": 0.77, "mean_absolute_difference_as_percent_of_the_mean_size": 10.0, "mean_absolute_difference_in_changes_between_members_as_percent_of_their_mean_size": 0.0}}}, {"quantity": "the polar shift in the film's middle, as a percentage of the crystal's", "methods_and_checks": ["Single points, in VASP unless another code is named, on r²SCAN+rVV10 structures that the learned potential PET-MAD searched, at 0 K with static nuclei. One-shot HSE06 is HSE06's energy and levels on r²SCAN+rVV10's orbitals, without self-consistency. It hasn't been checked against measurements. A search with twice the effort, from another seed, found a lower form, by over 0.02 J/m², in 0 of 40 bare films that keep their phase. The largest gain was 0.00 J/m², or 0% of their mean surface energy. The records give the forms so found, but a film with no such start may have missed as much."], "members": [{"member": "at its crystal's own lattice", "note": "A film that we count as having left this phase is 0.32 J/m² lower in r²SCAN+rVV10. Any faces with which it leaves its phase are passed over, so its faces needn't be those that it has at other thicknesses.", "r²SCAN+rVV10": 112.0}, {"member": "with its lattice free", "note": "It isn't the lowest form, as even at the crystal's own lattice a film that we count as having left this phase lies 0.29 J/m² lower in r²SCAN+rVV10.", "r²SCAN+rVV10": 108.0}]}]}